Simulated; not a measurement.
{"formula": "SrBiO2Cl", "space_group": "Cmcm", "property": "refractive index and optical absorption", "method": {"name": "r²SCAN with spin–orbit coupling, by independent particles, with the shift that would give HSE06's gap without the coupling, and without excitons, local fields or phonons", "program": "dft", "known_error": "In our tests it missed 15 measured gaps of compounds of Tl, Pb or Bi by 0.4 eV on average, mostly too low, and eight refractive indices were 4% too high."}, "notes": ["Each transition is smeared by 0.1 eV, which limits how well an onset is placed.", "The remaining notes are on the crystal's structure and ground state.", "With spin–orbit coupling a gap in r²SCAN is usually too narrow, so it needn't be nearer the real one than the gap without."], "values": {"refractive_index_at_long_wavelengths": 2.0, "electronic_permittivity": 3.99, "refractive_index_at_589_nm": 2.05, "refractive_index_at_589_nm_by_polarisation": {"along a": 2.07, "along b": 1.97, "along c": 2.12}, "birefringence_at_long_wavelengths": 0.135, "birefringence_at_589_nm": 0.153, "abbe_number": 25, "onset_of_direct_absorption_at_1_per_μm_eV": 4.59, "onset_above_band_gap_eV": 0.38, "onset_of_direct_absorption_at_10_per_μm_eV": 4.81, "direct_absorption_at_589_nm_per_μm": 0, "efficiency_of_an_ideal_solar_cell_0.5_μm_thick_by_direct_absorption_percent": 0.0}, "structure": {"cell": {"a": 5.734, "b": 12.461, "c": 5.612}, "sites": [["Sr", "4c", 0, 0.1096, 0.25], ["Bi", "4c", 0, 0.4182, 0.25], ["O", "8e", 0.267, 0, 0], ["Cl", "4c", 0, 0.7556, 0.25]], "relaxed_in": "r²SCAN", "starting_structure": "a calculated one from the Materials Project"}, "ground_state": {"method": "r²SCAN", "program": "dft", "energy_above_hull_meV_per_atom": 0, "magnetic_order": "none"}, "notes_on_the_results": {"notes": ["Every transition is moved up by 0.61 eV, which without the coupling would make the least direct gap 4.60 eV, as in HSE06. The coupling narrows r²SCAN's least direct gap by 0.34 eV, to 3.64 eV, which the shift makes 4.25 eV. It narrows r²SCAN's band gap by 0.29 eV, and the same change turns the 4.50 eV in HSE06 into 4.21 eV.", "Direct absorption that is under 1 per μm, but can still matter in a thick piece, begins at the least direct gap of 4.25 eV.", "Some polarisation reaches 1 per μm at 4.56 eV, and at 4.76 eV all of them do, a spread of 0.20 eV. By axis, it is first reached at 4.76 eV along a, 4.62 eV along b and 4.56 eV along c.", "Up to 11 eV, the mean ε₂, smoothed, has 5 peaks, of which the lowest in energy and the most prominent are 5.1 at 5.7 eV, 5.5 at 6.9 eV, 4.8 at 9.0 eV and 4.5 at 10.2 eV.", "Without the coupling, by the same functional and shift, absorption would reach 1 per μm at 4.91 eV, which is 0.41 eV above its band gap of 4.50 eV; the spread between polarisations would be 0.44 eV; the index at 589 nm would be 2.03; the Abbe number would be 28.1; a film's efficiency would be 0.0%.", "The remaining notes are on the crystal's structure and ground state.", "Without spin–orbit coupling, a wide gap in r²SCAN of an oxide of Bi is typically within about 10% of the measured edge of absorption."]}, "run_times": {"this_property": ["r²SCAN single point (10 atoms, 48 k-points): 7 s on 4 vCPUs (AMD EPYC).", "HSE06 single point with band energies (10 atoms, 36 k-points, bands at 3 k-points): 12 s on 16 vCPUs (AMD EPYC).", "r²SCAN+SOC single point with band energies (10 atoms, 48 k-points, with a search for the band edges over many further k-points): 10 s on 16 vCPUs (AMD EPYC).", "r²SCAN+SOC single point with independent-particle optics (10 atoms, 90 k-points, 5,760-point k-mesh for the optics, 98 empty bands): 21 min on 32 vCPUs (AMD EPYC).", "r²SCAN single point with independent-particle optics (10 atoms, 90 k-points, 5,760-point k-mesh for the optics, 49 empty bands): 2.7 min on 16 vCPUs (AMD EPYC).", "r²SCAN single point with independent-particle optics (10 atoms, 96 k-points, 49 empty bands): 2.5 min on 4 vCPUs (AMD EPYC).", "Together these used 12 vCPU-hours."]}}